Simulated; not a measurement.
{"formula": "Rb2U2SnTe6", "space_group": "C2/m", "property": "Bader charges", "method": {"name": "r²SCAN+rVV10, with Bader's analysis of the density", "program": "our DFT code", "known_error": "In our tests on over 100 crystals, our DFT code's and VASP's mean charges of an element differed by 0.01 e in the median, and by about 0.3 e at most, in perchlorates, where our DFT code's match a calculation with all the electrons."}, "notes": ["A Bader charge is not an oxidation state: in a salt it's usually smaller, and in an alloy it also counts how the atoms share the space.", "Our own script averages the atoms' charges, and gives any maximum of the density on a bond between two like atoms of a non-metal or metalloid to those atoms.", "The values leave out spin–orbit coupling.", "The remaining notes are on the crystal's structure and ground state.", "A partly filled 5f shell has several states in r²SCAN, and a calculation can end in one that is up to 0.1 eV per atom above the lowest, with another gap and another ranking of the magnetic orders.", "The ground state's moments on uranium are the spins alone, without the orbital moments that spin–orbit coupling brings. The real moments on uranium, and their order, may be quite different, or they may vanish.", "r²SCAN+rVV10 can choose the wrong magnetic order, or give one to a crystal that really has none."], "caution": "The crystal's structure or ground state is in some doubt; see the notes after the results.", "structure": {"cell": {"a": 7.754, "b": 13.522, "c": 8.876, "beta": 106.3}, "sites": [["Rb", "4g", 0, 0.1619, 0], ["U", "4h", 0, 0.3326, 0.5], ["Sn", "2c", 0, 0, 0.5], ["Te", "4i", 0.2836, 0, 0.2977], ["Te", "8j", 0.2379, 0.1707, 0.7002]], "relaxed_in": "r²SCAN+rVV10", "starting_structure": "a calculated one from the Alexandria database"}, "values": {"mean_charges_e": {"Rb": 0.8, "U": 1.76, "Sn": 0.77, "Te": -0.98}, "mean_basin_volumes_Å3": {"Rb": 30.8, "U": 23.2, "Sn": 25.9, "Te": 49.0}}, "ground_state": {"method": "r²SCAN+rVV10", "program": "our DFT code", "energy_above_hull_meV_per_atom": 25, "magnetic_order": "antiferromagnetic"}, "notes_on_the_results": {"notes": ["The basins leave out 4% of the cell, where the density is under 0.001 electrons per bohr³.", "The remaining notes are on the crystal's structure and ground state.", "The ground state's band edges weren't searched for again with spin–orbit coupling, so its gap with that may be too wide.", "In r²SCAN+rVV10, a gap as narrow as this crystal's is often half the real one, or less."]}, "run_times": {"this_property": ["Our DFT code, r²SCAN+rVV10 single point with Bader charges (22 atoms, 72 k-points, spin-polarised): 95 s on 16 vCPUs (AMD EPYC)."]}}